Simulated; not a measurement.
{"formula": "YPt2Si2", "space_group": "P4/nmm", "property": "phonon-limited electrical resistivity", "method": {"name": "An attempt at harmonic phonons and their coupling to the electrons by linear response in r²SCAN, without spin–orbit coupling, and then at the Boltzmann equation, whose result our own script scales to the converged plasma energy", "program": "dft", "known_error": "In our tests, several metals that have been made had an imaginary phonon in PBEsol, and of the 48 that didn't, three had one in r²SCAN."}, "notes": ["The DFT code relaxed the crystal again in r²SCAN, where its volume is the same. Linear response gave its harmonic phonons and their coupling to the electrons, on a mesh that stands for a supercell 12 Å wide. The electrons' smearing of 0.4 eV, with which the phonons were calculated, can hide a weak charge-density wave. For the sums over the Fermi surface, the phonons and their coupling were interpolated onto a much denser mesh.", "Spin–orbit coupling is left out, which may matter with Pt."], "caution": "Some of these results are doubtful; see the notes after them.", "structure": {"origin_choice": 2, "cell": {"a": 4.171, "c": 9.859}, "sites": [["Y", "2c", 0.25, 0.25, 0.2529], ["Pt", "2a", 0.75, 0.25, 0], ["Pt", "2c", 0.25, 0.25, 0.6243], ["Si", "2b", 0.75, 0.25, 0.5], ["Si", "2c", 0.25, 0.25, 0.8663]], "relaxed_in": "r²SCAN", "starting_structure": "a calculated one from the Materials Project"}, "values": {"resistivity_300K_microohm_cm": null}, "ground_state": {"method": "r²SCAN", "program": "dft", "energy_above_hull_meV_per_atom": 0, "magnetic_order": "none"}, "notes_on_the_results": {"notes": ["No value is given. In r²SCAN it has an imaginary harmonic phonon, of 2.3i meV at q = (0.25, 0, 0.5) in the reciprocal axes of the cell that is given. The crystal may distort, or be held by its atoms' own motion, or the functional may be wrong. A mode this small can also come from too few k-points. In that phonon, Pt has 64% of the atoms' mean square displacement and Si 33%. That displacement is 100% in the plane of a and b. Of the mean square motion between Pt and its nearest neighbours (Si), 7% is along the bonds and the rest across them. The interpolated phonons have a larger imaginary one, of 3.8i meV, which may be a real instability or the interpolation's fault. There were 2 runs, in which the phonons' mesh, the k-points and the Fermi surface's mesh stood for supercells of the following widths. At 12, 35 and 94 Å, some phonons came out imaginary between the calculated wavevectors, and λ was 0.72. At 15, 31 and 92 Å, a calculated phonon was imaginary, at 2.3i meV. The last run that gave numbers is the one at 12, 35 and 94 Å.", "The run's numbers follow all the same. They may be far off.", "By the Boltzmann equation, phonons give a perfect crystal 31.0 μΩ cm at 300 K, as the inverse of its mean conductivity. It is 27.2 in the plane of a and b, and 43.2 along c.", "Carriers, in r²SCAN: a plasma energy of 5.09 eV, 0.44 states per eV per atom at the Fermi level, and a root mean square speed of 0.62 × 10⁶ m/s. The plasma energy is a root mean square over directions. It is 5.54 in the plane of a and b, and 4.05 along c.", "Scattering: λ = 0.72, and λ_tr = 0.77 with each collision counted by how much it turns the current. Half of λ_tr comes from phonons under 9.6 meV. The lifetime, by Drude's formula, is 6.09 fs.", "In μΩ cm, the resistivity is 1207 λ_tr over the square of the plasma energy in eV, times 0.96 for how fully 300 K excites the phonons, and times 0.90 for the rest: the current favours the states that scatter least, and the bands change within kT of the Fermi level. With only the temperature and the phonons' excitation changed, as in Ziman's formula, it rises by 0.358% per K at 300 K, and falls to 5.88 μΩ cm at 77 K, where that formula errs high. Half of the resistivity at 77 K comes from phonons under 8.1 meV.", "The mean free path, weighted by the current, is 4.56 nm. A square wire 8 nm wide along a, the best of three directions at right angles, would have 39.5 μΩ cm, if its walls scatter every electron diffusely. Wires in other directions may differ: in our two tests on cubic metals, they gave up to 7% more in NiAl, and about twice as much in ReO₃.", "By Drude's formula, the resistivity is scaled from the plasma energy on the Fermi surface's mesh to the converged one. The mean free path isn't scaled, and its change with the mesh isn't given. With an eighth of the points on the mesh for the Fermi surface, the resistivity comes out within 1%, and the wire's differs by 1%. The full mesh's density of states is within 3% of the converged one. These numbers are from the run at 12, 35 and 94 Å. At q = (0, 0, 0.5), q = (0.5, 0, 0.5) and q = (0.5, 0.5, 0.5) in the reciprocal axes of the cell that is given, where a distortion would double the primitive cell, the phonons are merely interpolated, so an instability there could be missed. The usual correction of the interpolated phonons, from a finer mesh of k-points, couldn't be had, so they are interpolated plainly, which can put λ a fifth or more off."]}, "run_times": {"this_property": ["r²SCAN single point, 2 runs (10 atoms): 7 s (64 k-points) and 17 s (576 k-points) on 4 vCPUs.", "r²SCAN relaxation (10 atoms, 256 k-points, 3 steps): 6 s on 16 vCPUs (AMD EPYC).", "r²SCAN DFPT electron–phonon coupling with its ground state, Boltzmann resistivity and Eliashberg equations (10 atoms, 216 k-points, 8-point q-mesh, 4,096-point fine k- and q-mesh): 32 min on 60 vCPUs (Intel Xeon).", "r²SCAN DFPT electron–phonon coupling with its ground state, Boltzmann resistivity and Eliashberg equations, completed despite an imaginary phonon (10 atoms, 128 k-points, 16-point q-mesh, 3,456-point fine k- and q-mesh): 25 min on 60 vCPUs (Intel Xeon).", "Together these used 57 vCPU-hours."]}}